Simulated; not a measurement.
{"formula": "Ba4CaCu3O9", "space_group": "Pm-3n", "property": "electric field gradients and quadrupole couplings", "method": {"name": "r²SCAN", "program": "dft", "known_error": "In our tests on 74 crystals, 83 quadrupole couplings of various elements lay typically 10% from the measured ones, and within 25% four times in five, though small ones can be far off."}, "notes": ["The gradients are for atoms at rest. Vzz is the tensor's principal value of largest size. A coupling is the size of eQVzz/h, for the isotope's tabulated quadrupole moment Q (Stone, IAEA, INDC(NDS)-0833, 2021). A site's number counts its element's sites in the structure's order."], "caution": "Some of these results are doubtful; see the notes after them.", "values": {"sites": {"Ba": {"Vzz_1e21_V_per_m2": -7.99, "asymmetry": 0.0, "isotope": "137Ba", "quadrupole_coupling_size_MHz": 45.6, "highest_NQR_line_MHz": 22.8}, "Ca": {"Vzz_1e21_V_per_m2": 0.0}, "Cu": {"Vzz_1e21_V_per_m2": 9.73, "asymmetry": 0.16, "Vzz_axis": "along ⟨100⟩", "isotope": "63Cu", "quadrupole_coupling_size_MHz": 51.8, "highest_NQR_line_MHz": 26.0}, "O1": {"Vzz_1e21_V_per_m2": 19.8, "asymmetry": 0.0, "isotope": "17O", "quadrupole_coupling_size_MHz": 12.3, "highest_NQR_line_MHz": 3.68}, "O2": {"Vzz_1e21_V_per_m2": 8.59, "asymmetry": 0.36, "isotope": "17O", "quadrupole_coupling_size_MHz": 5.32, "highest_NQR_line_MHz": 1.56}}}, "structure": {"cell": {"a": 8.058}, "sites": [["Ba", "8e", 0.25, 0.25, 0.25], ["Ca", "2a", 0, 0, 0], ["Cu", "6b", 0, 0.5, 0.5], ["O", "6c", 0.25, 0, 0.5], ["O", "12f", 0.2785, 0, 0]], "relaxed_in": "r²SCAN", "starting_structure": "a guess, made by putting other elements into another crystal's structure, and relaxing or resizing it with learned potentials"}, "ground_state": {"method": "r²SCAN", "program": "dft", "energy_above_hull_meV_per_atom": 15, "magnetic_order": "none"}, "notes_on_the_results": {"notes": ["By Löwdin's projections, Cu's d orbitals hold 9.24 electrons, and dxy + dx²−y² − (dxz + dyz)/2 − dz² is +0.17, with z along the axis of Vzz. These counts move charge from anions to cations, so they compare only between sites with like neighbours, and to about 0.03 electron. A positive imbalance makes Vzz more positive, but uneven p orbitals, which aren't counted, often outweigh it.", "At Ba, O1 and O2, a coarser mesh of k-points may change the gradient by up to a quarter, or by 0.04 × 10²¹ V/m² where it is small.", "The remaining notes are on the crystal's structure and ground state.", "By the formula's charges, there are holes on its Cu or its anions, which r²SCAN may spread too far. So the real crystal may have moments or a gap, as most other salts with such holes do in our calculations."]}, "run_times": {"this_property": ["r²SCAN single point with electric field gradients, 2 runs (34 atoms): 8 s (5×5×5 k-mesh) and 14 s (256 k-points) on 16 vCPUs (AMD EPYC).", "r²SCAN single point (34 atoms, 256 k-points): 22 s on 16 vCPUs (AMD EPYC).", "Together these used 12 vCPU-minutes."]}}